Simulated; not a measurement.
{"formula": "Sr2Ni3ZnGe4", "space_group": "P-4m2", "property": "relaxed structure and formation energy", "method": {"name": "r²SCAN", "program": "dft", "known_error": "On alloys and other crystals with few anions or none in our tests, it missed measured formation enthalpies by 0.05 eV per atom and volumes by 1.5% on average. Its competing phases and elements may have used any of our builds. Put on one zero, their energies agreed within 0.13 meV per atom in nine of ten, but about one magnetic run in fifty ended in another state."}, "notes": ["A learned potential took the relaxation's first steps, and DFT finished it. No distortion of lower symmetry was looked for, except any that an order of spins or orbitals brings, so the crystal may be unstable against one.", "The hull is built from a list of measured and predicted phases of these elements, in the same method. Most of those were relaxed by a learned potential and then loosely by DFT, which in a few left the potential's cell as it was.", "In our tests the cohesive energies of 22 transition metals missed by 0.4 eV per atom on average, and a compound carries its elements' errors in proportion.", "The states at the Fermi level are averaged over about 0.1 eV.", "A label such as Ni1 counts that element's sites, in the structure's order.", "Our list of phases has no other structure of this formula, so none was compared."], "structure": {"cell": {"a": 4.217, "c": 9.992}, "sites": [["Sr", "2g", 0, 0.5, 0.2524], ["Ni", "1a", 0, 0, 0], ["Ni", "2g", 0, 0.5, 0.6173], ["Zn", "1b", 0.5, 0.5, 0], ["Ge", "1c", 0.5, 0.5, 0.5], ["Ge", "1d", 0, 0, 0.5], ["Ge", "2g", 0, 0.5, 0.8635]], "relaxed_in": "r²SCAN", "before_relaxation": {"source": "a calculated one from the Alexandria database", "space_group": "P-4m2", "cell": {"a": 4.253, "c": 10.089}, "sites": [["Sr", "2g", 0, 0.5, 0.252], ["Ni", "1a", 0, 0, 0], ["Ni", "2g", 0, 0.5, 0.6186], ["Zn", "1b", 0.5, 0.5, 0], ["Ge", "1c", 0.5, 0.5, 0.5], ["Ge", "1d", 0, 0, 0.5], ["Ge", "2g", 0, 0.5, 0.862]]}}, "values": {"formation_energy_eV_per_atom": -0.464, "energy_above_hull_meV_per_atom": 38, "cohesive_energy_eV_per_atom": 3.92, "band_gap_eV": 0.0, "states_at_fermi_level_per_eV_per_atom": 0.45, "unenhanced_sommerfeld_coefficient_mJ_per_K2_per_mol_of_atoms": 1.07, "density_g_per_cm3": 6.61, "volume_Å3_per_atom": 17.77, "magnetic_order": "none", "dimensions_of_bonding": 3, "is_polar": false, "nearest_neighbours_Å": {"Ni–Ge": 2.41, "Zn–Ge": 2.51, "Sr–Ge": 3.2}, "neighbours": {"Sr": "8 Ge (4 at 3.20 and 4 at 3.25 Å), 6 Ni (4 at 3.25 and 2 at 3.29 Å) and 2 Zn at 3.29 Å [1 more Ge at 3.89 Å]", "Ni1": "4 Ge at 2.51 Å, 4 Zn at 2.98 Å and 4 Sr at 3.29 Å", "Ni2": "5 Ge (4 at 2.41 and 1 at 2.46 Å) and 4 Sr at 3.25 Å", "Zn": "4 Ge at 2.51 Å, 4 Ni at 2.98 Å and 4 Sr at 3.29 Å", "Ge1 and Ge2": "4 Ni at 2.41 Å, 4 Ge at 2.98 Å and 4 Sr at 3.25 Å", "Ge3": "3 Ni (1 at 2.46 and 2 at 2.51 Å), 2 Zn at 2.51 Å and 4 Sr at 3.20 Å"}, "shortest_distances_of_other_pairs_Å": {"Ni–Ni": 3.79}, "lowest_mixture_of_other_formulas": [{"formula": "SrNi2Ge2", "space_group": "I4/mmm", "share_of_atoms": 0.5, "formation_energy_eV_per_atom": -0.521, "structure_is_from": "the Materials Project"}, {"formula": "SrZnGe", "space_group": "P6_3/mmc", "share_of_atoms": 0.3, "formation_energy_eV_per_atom": -0.63, "structure_is_by_analogy": true}, {"formula": "NiGe", "space_group": "Pnma", "share_of_atoms": 0.2, "formation_energy_eV_per_atom": -0.263, "structure_is_from": "the Materials Project"}], "energy_above_that_mixture_meV_per_atom": 38}, "notes_on_the_results": {"notes": ["The formation energy is relative to fcc Sr (ferromagnetic in r²SCAN, unlike the real metal; the moments lower that metal by about 8 meV per Sr atom), ferromagnetic fcc Ni, hcp Zn and diamond Ge.", "No lower state came from starting with parallel or opposed spins."]}, "run_times": {"relaxation_and_ground_state": ["The learned potential PET-OMat, first guess at the structure, which DFT may not use (10 atoms): 11 s on 4 vCPUs (AMD EPYC).", "r²SCAN single point, 8 runs (10 atoms): from 14 s (200 k-points, light settings) to 31 s (486 k-points) on 4 vCPUs (AMD EPYC), summing to 2.8 min.", "r²SCAN single point, 3 runs (20 atoms, spin-polarised, light settings): from 19 s (100 k-points) to 29 s (128 k-points) on 16 vCPUs (AMD EPYC), summing to 69 s.", "r²SCAN relaxation (10 atoms, 256 k-points, 5 steps): 12 s on 16 vCPUs (AMD EPYC).", "r²SCAN single point with band energies (10 atoms, 256 k-points, bands at 126 k-points): 12 s on 16 vCPUs (AMD EPYC).", "Together these used 37 vCPU-minutes."]}}